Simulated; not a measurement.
{"formula": "Sr2MgMoO6", "space_group": "Fm-3m", "property": "elastic stiffness", "method": {"name": "r²SCAN, from the stresses under strains of about 1% with the atoms relaxed, at 0 K", "program": "dft", "known_error": "In our tests of r²SCAN on semiconductors and insulators without moments, the bulk modulus was typically 6% from the measured one (167 crystals), and the shear modulus 4%, mostly too high (57)."}, "notes": ["The constants are the independent ones, in Voigt's notation.", "The first three moduli are a polycrystal's, as Hill's means of Reuss's and Voigt's bounds, and they give the sound speeds and the Debye temperature. The hydrostatic bulk modulus is a single crystal's, in the limit of zero pressure. The minimum conductivity is Cahill's estimate of what vibrations alone would carry in the same solid fully disordered, at high temperature, and isn't the crystal's.", "An elastically stable crystal can still have unstable vibrations.", "The remaining notes are on the crystal's structure and ground state.", "A measured crystal that otherwise matches it is reported with a distortion to a lower symmetry, which the calculated one lacks.", "The gap in r²SCAN is typically 20 to 30% too narrow, by our tests."], "structure": {"cell": {"a": 7.897}, "sites": [["Sr", "8c", 0.25, 0.25, 0.25], ["Mg", "4a", 0, 0, 0], ["Mo", "4b", 0.5, 0.5, 0.5], ["O", "24e", 0.2582, 0, 0]], "relaxed_in": "r²SCAN", "starting_structure": "a calculated one from the Materials Project"}, "values": {"bulk_modulus_GPa": 144, "shear_modulus_GPa": 91.1, "young_modulus_GPa": 226, "poisson_ratio": 0.24, "elastically_stable": true, "elastic_constants_GPa": {"C11": 260, "C12": 86.0, "C44": 94.0}, "density_g_per_cm3": 5.28, "hydrostatic_bulk_modulus_GPa": 144, "bulk_modulus_bounds_GPa": [144, 144], "shear_modulus_bounds_GPa": [91.0, 91.2], "universal_anisotropy_index": 0.01, "bulk_over_shear_modulus": 1.58, "young_moduli_along_x_y_z_GPa": [217, 217, 217], "linear_compressibilities_along_x_y_z_per_TPa": [2.32, 2.32, 2.32], "longitudinal_sound_speed_km_per_s": 7.09, "transverse_sound_speed_km_per_s": 4.15, "mean_sound_speed_km_per_s": 4.6, "debye_temperature_K": 594, "minimum_lattice_thermal_conductivity_W_per_m_K": 1.6}, "ground_state": {"method": "r²SCAN", "program": "dft", "energy_above_hull_meV_per_atom": 5, "magnetic_order": "none"}, "notes_on_the_results": {"notes": ["The remaining notes are on the crystal's structure and ground state.", "The crystal lies 5 meV per atom above another structure of this formula, in space group I4/m."]}, "run_times": {"this_property": ["r²SCAN relaxation in a fixed cell for the elastic constants, 2 runs (10 atoms, 6×6×6 k-mesh, 4 steps): 8 s each on 16 vCPUs (Intel Xeon)."]}}